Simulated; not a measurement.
{"formula": "Cu2CdSiSe2S2", "space_group": "C2", "property": "barrier to an ion's migration", "of": {"ion": "Cu", "charge": 1, "mechanism": "vacancy", "path": "the easiest"}, "method": {"name": "r²SCAN in a supercell, on paths from nudged elastic bands in the learned potential PET-MAD", "program": "The DFT code, with UPET 0.3.1 and ASE 3.30 for the paths", "known_error": ""}, "notes": ["The barrier is the least energy, above the lowest form of one isolated vacancy, at which the hops that were found join into an endless path. The energy to make the vacancy, its binding to other defects, and zero-point motion are left out.", "The supercell has 48 atoms and repeats every 10.3 Å, with the crystal's lattice held. The vacancy is made by removing Cu⁺, against a uniform background charge, so no polaron goes with it.", "The potential's own figures, the neighbours at the saddle and the size corrections come from structures that the learned potential PET-MAD relaxed and DFT didn't. The potential was trained on r²SCAN, and has no notion of charge.", "Each energy has its own size correction, for the strain between the defect and its periodic copies, which the potential finds in a cell of 288 atoms.", "The limiting hop is that of DFT's path, and needn't be the one that sets the potential's own barrier.", "The search follows a limited number of forms and hops, and can miss a lower path.", "Fixed settings of the search for hops, unless a run says otherwise: BFGS relaxes the defect's forms to 0.015 eV/Å or for 150 steps, whichever comes first. Each hop is first relaxed halfway along, in up to 5 of the roomiest ways past the atoms in between. Only hops that may bear on a barrier, and a few more, get a band, by one of those ways. Another way gets one only if its middle lies below that band's top, so a lower way can be missed. A band starts with 5 to 9 images between its ends, and has springs of 1 eV/Å² and the improved tangent. FIRE moves it to 0.3 eV/Å or for 25 steps, and then, with its top image climbing and looser limits for the others, to 0.04 eV/Å or for 80 steps. A band that passes a resting place is split there. A top image that hasn't settled is then moved on its own, by BFGS. A hop is given up if its ends relax to other places, if over 0.12 eV/Å is left on its top image, or if an atom jumps over 2.2 Å between images. In a larger cell BFGS relaxes each form and saddle to 0.01 eV/Å or for 110 steps, with a saddle kept from moving along its unstable mode, or along its band if none is found. It counts as lost there if its fastest atom's distance to one of its 4 nearest neighbours changes by over 0.3 Å. Any band still running 120 minutes into the search is stopped, and so is any relaxation at 180 minutes.", "Fixed settings of the denser bands in PET-MAD: up to 12 hops that still have no saddle, and may decide the easiest path or the barrier that was asked for, get such bands from two starts, and keep the lower. Those have 7 to 35 images between their ends, whatever number the run has set, and springs of 5 eV/Å². FIRE moves them whole for up to 250 steps, and only then do their top images climb, by BFGS. They are given up 220 minutes into the search, and in this potential the search's other two limits on time are 180 minutes longer than usual.", "Fixed settings of DFT's correction of a hop: it takes up to 10 quasi-Newton steps, which start from the potential's force constants and move no atom over 0.2 Å. They end once the next is predicted to change the energy by under 0.02 eV, or 0.06 after the last that is allowed, and that change is added. A saddle whose first forces reach 0.15 eV/Å (rms) is also tested by a step off it, if any step is left.", "The remaining notes are on the crystal's structure and ground state.", "r²SCAN puts Cu's and Ag's filled d levels too high, so such a compound's gap is typically 0.6 to 1.1 eV too narrow, and can close."], "caution": "Some of these results are doubtful; see the notes after them.", "values": {"barrier_eV": 0.86, "path_crosses_the_crystal": "along b", "hops_calculated_in_DFT": [{"between": "two Cu sites", "length_Å": 3.73, "direction": "in the bc plane", "saddle_above_the_lowest_form_eV": 0.86}, {"between": "two Cu sites", "length_Å": 5.28, "direction": "in the ac plane", "saddle_above_the_lowest_form_eV": 0.88}, {"between": "two Cu sites", "length_Å": 5.31, "direction": "in the ac plane", "saddle_above_the_lowest_form_eV": 0.91}], "neighbours_of_the_moving_ion": {"at_the_limiting_saddle": "2 S at 2.15 to 2.47 Å and 1 Se at 2.37 Å", "nearest_other_atom_there": "Si at 2.79 Å", "nearest_S_there_had_they_not_moved": "1.90 to 2.59 Å", "nearest_S_when_it_is_on_its_lattice_site": "2 at 2.28 Å"}, "size_correction_in_the_barrier_eV": -0.04, "by_the_learned_potential_alone": {"barrier_eV": 0.84, "energies_along_the_limiting_hop_without_size_correction_eV": [0.0, 0.09, 0.3, 0.73, 0.89, 0.78, 0.5, 0.17, 0.0], "limiting_hop_bows_by_Å": 0.7}}, "structure": {"cell": {"a": 11.878, "b": 5.59, "c": 5.598, "beta": 117.18}, "sites": [["Cu", "4c", 0.2504, 0, 0.2791], ["Cd", "2a", 0, 0.4972, 0], ["Si", "2b", 0, 0.018, 0.5], ["Se", "4c", 0.1342, 0.7866, 0.8546], ["S", "4c", 0.1269, 0.2277, 0.4059]], "relaxed_in": "r²SCAN", "starting_structure": "a calculated one from the Open Quantum Materials Database"}, "ground_state": {"method": "r²SCAN", "program": "dft", "energy_above_hull_meV_per_atom": 12, "magnetic_order": "none"}, "notes_on_the_results": {"notes": ["For the vacancy and the saddle, DFT's energy is that of a structure which the potential relaxed and DFT didn't, since DFT's forces on it were already small.", "On the potential's vacancy and saddle, r²SCAN found forces of 0.05 eV/Å (rms), for which the change from relaxing, under 0.02 eV, was only estimated.", "Of 6 candidate hops, the potential has a finished band for 5. With no correction for the cell's size, it has the limiting hop's top at 0.89 eV. The lowest hops that this calculation left to the potential are one of 4.19 Å in the bc plane, with its top at 1.14 eV; one of 5.59 Å along b, at 1.37 eV. Those with no finished band include one of 5.60 Å along c, whose roughly relaxed middle lies at 1.45 eV.", "Joining hops into one network in all three directions takes 0.91 eV, by a calculation that rests partly on structures which only the potential relaxed.", "In the supercell the potential has 0.90 eV for the saddle that limits its own easiest path, and on the same structures, with no atom moved, a second potential, PET-OMat, has 0.91 eV."]}, "run_times": {"this_property": ["The learned potential PET-MAD, relaxations and nudged elastic bands for a vacancy's hops, then single points of the smaller cell in PET-OMat (47 atoms, at least 5 paths, minima and saddles relaxed again with 287 atoms): 3.8 min on 16 vCPUs (AMD EPYC).", "The learned potential PET-MAD, finite-difference Hessian to precondition DFT's steps, 4 runs (47 atoms): 21 to 33 s each on 4 vCPUs (AMD EPYC), summing to 1.9 min.", "r²SCAN single point, 6 runs (47 atoms, 1 k-point, charged cell): 18 to 29 s each on 4 vCPUs (AMD EPYC), summing to 2.3 min.", "Together these used 78 vCPU-minutes."]}}